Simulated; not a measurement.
{"formula": "Nb5Pd4P4", "space_group": "I4/m", "property": "phonon spectrum", "method": {"name": "harmonic phonons by finite displacements in r²SCAN", "program": "The DFT code for the forces and phonopy 4.13 for the interpolation, with our own scripts for the force constants and sums", "known_error": "In our tests on crystals that r²SCAN makes metals without moments, the entropy at 298 K was typically 2% from the measured one and at worst 13% too low (13 crystals), the highest optical frequency at Γ, without any longitudinal shift, typically 4% and at worst 14% (14), and the zone's boundary wasn't tested."}, "notes": ["The force constants are from frozen waves at 4 distinct wavevectors, on a superlattice that is at least 7 Å across.", "The electrons are smeared by 0.15 eV, which weakens any anomaly that comes from the Fermi surface.", "On a superlattice under 10 Å across the displacements may be off by 5% or more, since it has few of the long waves on which they rest.", "The sums over the modes are given whether or not the crystal survives to each temperature, and leave out anharmonicity, thermal expansion and the electrons' part.", "The k-points can move a metal's low modes far: in our tests a denser mesh raised one by half in one metal, and made a large imaginary one real in another.", "An instability that the Fermi surface causes between the calculated wavevectors could be missed, as could a weak one to a uniform strain.", "The Debye temperature is that of a Debye spectrum with the same mean frequency, and can lie far from the usual one, which rests on the sound waves.", "The dispersion's lines are in the reciprocal axes of the conventional cell, and run from Γ up to the wave that doubles the primitive cell. A point with * is interpolated, which is least sure for the lowest branches, and can make a real mode imaginary. On a superlattice under 10 Å across, a low mode with * can be off by half or more, as one was in our test of HfVGe.", "Wavevectors q are in the reciprocal axes of the conventional cell. After ≡ comes the shortest equivalent one."], "structure": {"cell": {"a": 10.383, "c": 3.623}, "sites": [["Nb", "2a", 0, 0, 0], ["Nb", "8h", 0.3125, 0.3778, 0], ["Pd", "8h", 0.1155, 0.5955, 0], ["P", "8h", 0.0594, 0.2437, 0]], "relaxed_in": "r²SCAN", "starting_structure": "a measured one from the Crystallography Open Database"}, "values": {"has_imaginary_modes": false, "highest_frequency_cm-1": 404, "optical_frequencies_at_gamma_cm-1": [68, 108, 118, 121, 121, 123, 130, 133, 133, 133, 141, 141, 158, 161, 162, 162, 176, 181, 187, 187, 191, 215, 215, 222, 277, 302, 302, 311, 352, 354, 354, 354, 355, 372, 381, 381], "frequencies_at_zone_boundary_cm-1": {"q = (0, 0, 1) ≡ (1, 0, 0)": [60, 60, 77, 89, 91, 91, 92, 104, 127, 127, 142, 143, 149, 153, 159, 161, 161, 163, 163, 171, 177, 184, 186, 186, 220, 222, 222, 297, 298, 298, 307, 343, 354, 354, 354, 362, 369, 383, 383], "q = (1/2, 1/2, 0)": [66, 69, 70, 75, 85, 101, 104, 112, 119, 121, 130, 132, 137, 138, 154, 159, 164, 171, 171, 174, 182, 185, 190, 193, 215, 216, 222, 290, 292, 307, 310, 347, 351, 358, 359, 359, 361, 378, 390], "q = (1/2, 0, 1/2)": [89, 90, 94, 99, 110, 111, 118, 118, 123, 132, 136, 140, 145, 156, 158, 160, 162, 167, 173, 185, 186, 188, 194, 200, 204, 212, 213, 265, 287, 287, 290, 348, 353, 371, 372, 397, 397, 398, 403]}, "dispersion_cm-1": {"(ζ, 0, 0)": {"ζ = 0": [0, 0, 0, 68, 108, 118, 121, 121, 123, 130, 133, 133, 133, 141, 141, 158, 161, 162, 162, 176, 181, 187, 187, 191, 215, 215, 222, 277, 302, 302, 311, 352, 354, 354, 354, 355, 372, 381, 381], "ζ = 1/2*": [38, 51, 76, 86, 95, 100, 101, 105, 122, 125, 133, 141, 143, 146, 150, 153, 160, 169, 172, 173, 181, 181, 189, 196, 214, 218, 221, 285, 300, 302, 310, 346, 354, 354, 359, 360, 361, 382, 386], "ζ = 1": [60, 60, 77, 89, 91, 91, 92, 104, 127, 127, 142, 143, 149, 153, 159, 161, 161, 163, 163, 171, 177, 184, 186, 186, 220, 222, 222, 297, 298, 298, 307, 343, 354, 354, 354, 362, 369, 383, 383]}, "(ζ, ζ, 0)": {"ζ = 0": [0, 0, 0, 68, 108, 118, 121, 121, 123, 130, 133, 133, 133, 141, 141, 158, 161, 162, 162, 176, 181, 187, 187, 191, 215, 215, 222, 277, 302, 302, 311, 352, 354, 354, 354, 355, 372, 381, 381], "ζ = 1/4*": [36, 37, 59, 78, 98, 100, 110, 117, 121, 129, 131, 136, 140, 144, 146, 151, 164, 167, 171, 174, 181, 182, 191, 194, 212, 217, 222, 281, 299, 304, 311, 349, 352, 355, 357, 357, 365, 380, 387], "ζ = 1/2": [66, 69, 70, 75, 85, 101, 104, 112, 119, 121, 130, 132, 137, 138, 154, 159, 164, 171, 171, 174, 182, 185, 190, 193, 215, 216, 222, 290, 292, 307, 310, 347, 351, 358, 359, 359, 361, 378, 390]}, "(0, 0, ζ)": {"ζ = 0": [0, 0, 0, 68, 108, 118, 121, 121, 123, 130, 133, 133, 133, 141, 141, 158, 161, 162, 162, 176, 181, 187, 187, 191, 215, 215, 222, 277, 302, 302, 311, 352, 354, 354, 354, 355, 372, 381, 381], "ζ = 1/2*": [88, 91, 91, 104, 111, 111, 113, 123, 126, 130, 130, 130, 149, 156, 157, 157, 169, 169, 180, 181, 187, 191, 191, 199, 208, 209, 209, 265, 287, 287, 291, 348, 352, 371, 371, 397, 397, 397, 404], "ζ = 1": [60, 60, 77, 89, 91, 91, 92, 104, 127, 127, 142, 143, 149, 153, 159, 161, 161, 163, 163, 171, 177, 184, 186, 186, 220, 222, 222, 297, 298, 298, 307, 343, 354, 354, 354, 362, 369, 383, 383]}}, "density_of_states": {"bin_width_cm-1": 25, "percent_of_modes": [0, 1, 2, 9, 11, 12, 15, 11, 8, 0, 1, 7, 2, 1, 11, 8, 0]}, "mean_frequency_cm-1": 208, "mean_frequency_by_element_cm-1": {"Nb": 169, "Pd": 145, "P": 318}, "debye_temperature_of_the_mean_frequency_K": 398, "widest_gap_cm-1": 41, "branch_groups": [{"branches": 27, "range_cm-1": [0, 222], "kinetic_energy_percent": {"Nb": 51, "Pd": 42}}, {"branches": 4, "range_cm-1": [263, 311], "kinetic_energy_percent": {"P": 84, "Nb": 13}}, {"branches": 8, "range_cm-1": [343, 404], "kinetic_energy_percent": {"P": 87}}], "zero_point_energy_meV_per_atom": 38.6, "vibrational_free_energy_meV_per_atom": {"50 K": 38, "100 K": 36, "200 K": 20, "298 K": -5, "600 K": -125, "1000 K": -343}, "vibrational_entropy_J_per_K_mol_atoms": {"50 K": 2.2, "100 K": 8.7, "200 K": 20.5, "298 K": 29.2, "600 K": 45.7, "1000 K": 58.3}, "isochoric_heat_capacity_J_per_K_mol_atoms": {"50 K": 5.4, "100 K": 13.4, "200 K": 20.4, "298 K": 22.6, "600 K": 24.3, "1000 K": 24.7}, "isochoric_specific_heat_at_298_K_J_per_g_K": 0.29, "mean_on_site_force_constant_N_per_m": {"Nb": 179, "Pd": 155, "P": 196}, "rms_displacement_along_one_axis_at_298_K_Å": {"Nb": 0.068, "Pd": 0.073, "P": 0.068}, "rms_displacement_along_one_axis_at_0_K_Å": {"Nb": 0.035, "Pd": 0.036, "P": 0.044}, "rms_displacement_by_axis_at_298_K_Å": {"Nb": {"c": 0.072, "perpendicular to c": 0.066}, "Pd": {"c": 0.069, "perpendicular to c": 0.074}, "P": {"c": 0.063, "perpendicular to c": 0.07}}}, "ground_state": {"method": "r²SCAN", "program": "dft", "energy_above_hull_meV_per_atom": 18, "magnetic_order": "none"}, "notes_on_the_results": {"notes": ["The zone's boundary is listed only where a wave doubles the cell. The softest mode there has 51% of its kinetic energy on Pd and 44% on Nb, and moves the atoms mostly perpendicular to c."]}, "run_times": {"this_property": ["r²SCAN single point (13 atoms, 192 k-points): 24 s on 4 vCPUs (Intel Xeon).", "r²SCAN single point, 56 runs: from 18 s (13 atoms, 192 k-points) to 1.8 min (26 atoms, 96 k-points) on 16 vCPUs (Intel Xeon), summing to 46 min.", "phonopy, phonon spectrum and thermal properties from given force constants (13 atoms): 2 s on 4 vCPUs (Intel Xeon).", "phonopy, phonon density of states from given force constants (13 atoms): 3 s on 4 vCPUs (AMD EPYC).", "phonopy, phonon dispersion from given force constants (13 atoms): 1 s on 4 vCPUs (Intel Xeon).", "Together these used 12 vCPU-hours."]}}